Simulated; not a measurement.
{"formula": "Ba3Sr4In", "space_group": "P4/mmm", "property": "orbital make-up of the electronic states", "method": {"name": "r²SCAN, with Löwdin's projections of the states", "program": "our DFT code", "known_error": "In our tests on 61 crystals, our DFT code and VASP agreed within 0.05 eV on a centre and 1 point on a share nine times in ten, but another choice of orbitals often changes a share by 10 to 60% of itself, and typically moves a centre by 0.1 eV, or by 0.3 for an early metal's d and 0.7 for a metal's p."}, "notes": ["Our DFT code projects the states on free atoms' orbitals, made orthogonal by Löwdin's method, and our own script averages over energy, so counts and shares are approximate."], "caution": "Some of these results are doubtful; see the notes after them.", "values": {"filled_shells": null, "shares_at_the_fermi_level_percent": null}, "structure": {"cell": {"a": 4.133, "c": 25.31}, "sites": [["Ba", "1a", 0, 0, 0], ["Ba", "2g", 0, 0, 0.2786], ["Sr", "2h", 0.5, 0.5, 0.1395], ["Sr", "2h", 0.5, 0.5, 0.4216], ["In", "1b", 0, 0, 0.5]], "relaxed_in": "r²SCAN", "starting_structure": "a calculated one from the Alexandria database"}, "ground_state": {"method": "r²SCAN", "program": "our DFT code", "energy_above_hull_meV_per_atom": 29, "magnetic_order": "antiferromagnetic"}, "notes_on_the_results": {"notes": ["A run for this analysis departs from the ground state's: a moment differs by 0.29 μB. So one of the two isn't converged, or they are in different states. For that reason its figures, which follow, don't count as the crystal's values. Filled states per atom, of the shells that this analysis covers, with their centre, and in brackets their mean energies around the 10% and the 90% mark: Ba 5p, 6.0 electrons at −14.77 eV (−15.02 to −14.61); In 5s, 1.7 electrons at −5.07 eV (−6.03 to −2.41); In 5p, 3.0 electrons at −1.11 eV (−2.57 to −0.30). Energies are from the Fermi level, and states are counted down to −17 eV. A shell may have gaps between its marks, and a little weight in a distant band can pull either one far out.", "A run for this analysis departs from the ground state's: a moment differs by 0.29 μB. So one of the two isn't converged, or they are in different states. For that reason its figures, which follow, don't count as the crystal's values. States at the Fermi level, per eV and per atom of each element: Ba 5d 0.218, Sr 4d 0.245, In 5s 0.032 and In 5p 0.430. So the states there are 27% Ba 5d, 40% Sr 4d, 1% In 5s, 18% In 5p and 14% in other orbitals. The d shells of Ba and Sr are wide enough to take in part of their neighbours' states, so their shares can be too high. All the states, of both spins, per eV and atom: 0.304 at the Fermi level. Below it they average 0.524 over 0.3 eV and 0.923 over 1.5 eV, and above it 0.729 and 1.469. Within 1.5 eV of the Fermi level, and averaged over about 0.1 eV, that density is highest (2.09) at +0.65 eV. It is lowest (0.30) at −0.05 eV.", "The remaining notes are on the crystal's structure and ground state.", "Only some starts reach its moments, and DFT often gives such a metal moments that the real one lacks, so this one's may not be real."]}, "run_times": {"this_property": ["Our DFT code, r²SCAN single point with density of states, 6 runs (16 atoms, 768-point k-mesh for the density of states, spin-polarised): from 12 min to 33 min (both of those: 243 k-points) on 16 vCPUs (AMD EPYC), summing to 2.0 h.", "Our DFT code, r²SCAN single point with density of states, 2 runs (16 atoms, 507 k-points, 768-point k-mesh for the density of states, spin-polarised): 22 to 26 min each on 32 vCPUs (AMD EPYC).", "Together these used 59 vCPU-hours.", "Of these, the runs added for the analysis of the shells (methods run: r²SCAN) used 29 vCPU-hours.", "Of these, the runs added for the analysis of the Fermi level (methods run: r²SCAN) used 30 vCPU-hours.", "A calculation may also rest on runs that weren't added for it."]}}